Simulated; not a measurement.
{"formula": "Ba(BF4)F", "space_group": "Amm2", "property": "piezoelectric response", "method": {"name": "r²SCAN, from the Berry phases and stresses of strained cells, the Born charges and the vibrations at Γ, at 0 K", "program": "dft", "known_error": "In our tests of r²SCAN on three crystals like wurtzite, d₃₃ was 2 to 20% from the measured one, and a soft crystal's coefficients, or those whose electrons' and atoms' parts largely cancel, can be much further off."}, "notes": ["The remaining notes are on the crystal's structure and ground state.", "The gap of a halide in r²SCAN is typically 25 to 35% too narrow, by our tests."], "values": {"largest_longitudinal_e_C_per_m2": null, "largest_longitudinal_d_pC_per_N": null, "largest_shear_d_pC_per_N": null, "size_of_hydrostatic_d_pC_per_N": null, "largest_longitudinal_g_mV_m_per_N": null, "largest_thickness_coupling_k2_percent": null, "largest_shear_thickness_coupling_k2_percent": null, "largest_clamped_film_e31f_C_per_m2": null, "largest_harvesting_figure_GPa": null, "e_C_per_m2": null, "d_pC_per_N": null}, "structure": {"cell": {"a": 5.236, "b": 4.814, "c": 7.627}, "sites": [["Ba", "2a", 0, 0, 0], ["B", "2b", 0.5, 0, 0.4177], ["F", "2a", 0, 0, 0.6592], ["F", "4c", 0.2771, 0, 0.3148], ["F", "4e", 0.5, 0.2386, 0.5203]], "relaxed_in": "r²SCAN", "starting_structure": "a calculated one from the Alexandria database"}, "ground_state": {"method": "r²SCAN", "program": "dft", "energy_above_hull_meV_per_atom": 18, "magnetic_order": "none"}, "notes_on_the_results": {"notes": ["No reliable coefficients were found. A vibration at Γ is imaginary, at 57i cm⁻¹, so in r²SCAN the crystal would distort, unless zero-point motion or heat holds it. The response to a strain is given only at a minimum. That vibration's kinetic energy is 98% F. Moving the atoms along the vibration at 57i cm⁻¹ would lower the space group to Pm.", "The remaining notes are on the crystal's structure and ground state.", "The crystal lies 18 meV per atom above another structure of this formula, one from our own calculations in space group Pmn2_1."]}, "run_times": {"this_property": ["r²SCAN DFPT Γ-point phonons, permittivity and Born charges with their ground state (7 atoms, 90 k-points, further k-points of its own for the field's response): 26 s on 4 vCPUs (Intel Xeon)."]}}